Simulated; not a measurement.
{"formula": "CdZn(SCN)4", "space_group": "I-4", "property": "band gap under pressure", "method": {"name": "r²SCAN, from cells of slightly less and more volume with the shape and atoms relaxed, at 0 K", "program": "dft", "known_error": "In our tests of r²SCAN on nine mostly stiff crystals without moments, the gap's dE/d ln V was on average 1.0 eV from the measured one and its dE/dP 7 meV per GPa, though a soft crystal's error per GPa can be many times that."}, "notes": ["The remaining notes are on the crystal's structure and ground state.", "The gap in r²SCAN is typically 20 to 30% too narrow, by our tests."], "caution": "Some of these results are doubtful; see the notes after them.", "values": {"gap_slope_with_pressure_meV_per_GPa": -124, "gap_slope_with_log_volume_eV": 0.7, "least_direct_gap_slope_with_log_volume_eV": 1.27, "hydrostatic_bulk_modulus_GPa": 5.6}, "structure": {"cell": {"a": 11.116, "c": 4.548}, "sites": [["Cd", "2a", 0, 0, 0], ["Zn", "2c", 0, 0.5, 0.25], ["C", "8g", 0.0734, 0.2753, 0.8849], ["N", "8g", 0.0441, 0.3611, 0.0131], ["S", "8g", 0.1179, 0.1571, 0.6993]], "relaxed_in": "r²SCAN", "starting_structure": "a measured one from the Crystallography Open Database"}, "ground_state": {"method": "r²SCAN", "program": "dft", "energy_above_hull_meV_per_atom": 271, "band_gap_eV": 3.93, "magnetic_order": "none"}, "notes_on_the_results": {"notes": ["With 2% less and more volume (steps of 0.02 in ln V), and the shape and atoms relaxed, the pressure changes by +0.12 and −0.10 GPa, which is a bulk modulus of 5.6 GPa. Each 1% of volume changes a by −0.06% and c by 1.12%.", "The r²SCAN gap changes by −12 meV when squeezed and by +16 meV when stretched, so dE/d ln V is 0.70 eV and dE/dP is −123.7 meV per GPa.", "The least direct gap changes by −26 meV when squeezed and by +25 meV when stretched, so its dE/d ln V is 1.27 eV and its dE/dP is −225.5 meV per GPa.", "A slope of under 1 eV in the volume is within the method's error, so even its sign is unsure."]}, "run_times": {"this_property": ["r²SCAN relaxation in a fixed cell, 5 runs (14 atoms, 160 k-points): from 9 s (1 step) to 23 s (5 steps) on 16 vCPUs (AMD EPYC), summing to 78 s.", "r²SCAN single point with band energies, 3 runs (14 atoms, 45 k-points, bands at 39 k-points): 19 to 20 s each on 4 vCPUs (AMD EPYC), summing to 59 s.", "Together these used 25 vCPU-minutes."]}}